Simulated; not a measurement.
{"formula": "Nb6IrGa", "space_group": "Pm-3", "property": "orbital make-up of the electronic states", "method": {"name": "r²SCAN, with Löwdin's projections of the states", "program": "our DFT code", "known_error": "In our tests on 61 crystals, our DFT code and VASP agreed within 0.05 eV on a centre and 1 point on a share nine times in ten, but another choice of orbitals often changes a share by 10 to 60% of itself, and typically moves a centre by 0.1 eV, or by 0.3 for an early metal's d and 0.7 for a metal's p."}, "notes": ["Our DFT code projects the states on free atoms' orbitals, made orthogonal by Löwdin's method, and our own script averages over energy, so counts and shares are approximate.", "A shell's centre is the mean energy of the middle 80% of its filled states, over all its element's atoms, and its marks are the means around their 10% and 90% points. Its count includes its share of the bonds, so a formally empty shell has one too.", "Energies are from the Fermi level, and states are counted down to −12 eV, or −17 for Nb 4d, Ga 4s and Ga 4p. A shell may have gaps between its marks, so its centre is a mean and needn't be a level. Weight in a distant band can pull a mark far out, and the centre too.", "Densities of states are of both spins, and are converged to about 5%, except beside narrow peaks and in dips. Those at the Fermi level are averaged over about 0.1 eV, so beside a steep edge they take in its tail.", "The rest of the states lies in shells that aren't named, such as most elements' outer s, or in no orbital, as between the atoms. Most metals' empty p shells aren't projected on, so their neighbours' counts and shares take in part of that weight.", "These states are calculated without spin–orbit coupling, which would split Ir 5d."], "values": {"filled_shells": {"Nb 4d": {"electrons_per_atom": 4.2, "centre_eV": -2.28, "lower_mark_eV": -4.6, "upper_mark_eV": -0.6}, "Ir 5d": {"electrons_per_atom": 7.7, "centre_eV": -3.68, "lower_mark_eV": -4.6, "upper_mark_eV": -1.7}, "Ga 4s": {"electrons_per_atom": 1.0, "centre_eV": -7.34, "lower_mark_eV": -8.1, "upper_mark_eV": -3.8}, "Ga 4p": {"electrons_per_atom": 2.3, "centre_eV": -3.0, "lower_mark_eV": -4.8, "upper_mark_eV": -1.3}}, "states_at_the_fermi_level_per_eV_per_atom": 0.84, "mean_states_per_eV_per_atom_in_ranges_from_the_fermi_level": {"−1.5 to 0 eV": 0.82, "−0.3 to 0 eV": 0.73, "0 to 0.3 eV": 1.04, "0 to 1.5 eV": 0.76}, "shares_at_the_fermi_level_percent": {"Nb 4d": 81, "Ir 5d": 5, "Ga 4p": 2, "Ga 4s": 1, "the rest": 11}, "states_at_the_fermi_level_per_eV_per_atom_of_its_element": {"Nb 4d": 0.91, "Ir 5d": 0.31, "Ga 4s": 0.044, "Ga 4p": 0.16}}, "structure": {"cell": {"a": 5.152}, "sites": [["Nb", "6f", 0.2455, 0, 0.5], ["Ir", "1a", 0, 0, 0], ["Ga", "1b", 0.5, 0.5, 0.5]], "relaxed_in": "r²SCAN", "starting_structure": "a calculated one, made by putting other elements into a structure from the Materials Project or the Crystallography Open Database and relaxing it with the learned potential PET-OMat"}, "ground_state": {"method": "r²SCAN", "program": "our DFT code", "energy_above_hull_meV_per_atom": 6, "magnetic_order": "none"}, "notes_on_the_results": {"notes": ["Within 1.5 eV of the Fermi level the density of states, per eV and atom and averaged over about 0.1 eV, is highest (1.44) at +0.35 eV. It stays above half of that from −0.18 to +0.72 eV. Within 1.5 eV of the Fermi level it is lowest (0.37) at +1.40 eV."]}, "run_times": {"this_property": ["Our DFT code, r²SCAN single point with density of states (8 atoms, 7×7×7 k-mesh, 13×13×13 k-mesh for the density of states): 26 s on 4 vCPUs (AMD EPYC)."]}}